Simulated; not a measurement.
{"formula": "NaLiNpBr6", "space_group": "P-31c", "property": "magnetic ordering temperature, exchange couplings and magnons", "method": {"name": "r²SCAN+U (U = 1 eV on Np) fit to collinear orders' energies, with a classical Monte Carlo", "program": "The DFT code and UppASD 6.0.2", "known_error": "Our tests had too few crystals with such spins to give its error."}, "notes": ["These values belong to the calculated collinear order, which may well not be the real one, and another order would have others.", "The couplings are from the energies of collinear orders, with the relaxed crystal held. 9 runs were made, in cells of up to 36 atoms. The k-meshes have 8 to 32 points.", "The Curie–Weiss temperature is much rougher than an ordering temperature, and can have the wrong sign where couplings compete.", "With the same couplings, quantum spins S would have mean-field and Curie–Weiss temperatures (S + 1)/S times as large as these classical ones.", "With a U the couplings and magnons may still be too strong. Classical spins order too low, which can hide that in the temperature.", "The remaining notes are on the crystal's structure and ground state.", "The ground state's moments on neptunium are the spins alone, without the orbital moments that spin–orbit coupling brings. The real moments on neptunium, and their order, may be quite different, or they may vanish.", "With spin–orbit coupling a gap in r²SCAN+U is usually too narrow, so it needn't be nearer the real one than the gap without.", "r²SCAN+U can choose the wrong magnetic order, or give one to a crystal that really has none."], "caution": "Some of these results are doubtful; see the notes after them.", "values": {"curie_temperature_K": null}, "structure": {"cell": {"a": 7.007, "c": 13.154}, "sites": [["Na", "2b", 0, 0, 0], ["Li", "2c", "1/3", "2/3", 0.25], ["Np", "2d", "2/3", "1/3", 0.25], ["Br", "12i", -0.0016, 0.3505, 0.6303]], "relaxed_in": "r²SCAN+U (U = 1 eV on Np)", "starting_structure": "a calculated one from the Alexandria database"}, "ground_state": {"method": "r²SCAN+U", "program": "dft", "energy_above_hull_meV_per_atom": 0, "magnetic_order": "ferromagnetic", "kind_of_order_is_decided_in_this_method": false}, "notes_on_the_results": {"notes": ["Because of the f moments of Np, none of the figures below is given as a value.", "They are fitted to E = −Σ J e·e over pairs of unit vectors, so a positive J favours parallel spins. There are 2 couplings, out to 7.7 Å, which take in those of longer bonds. The fit misses the energies by 0.01 meV per spin, where those energies span 0.10 meV per spin. The spins are Np 3.0 μB, by the orders' net moments. Spin–orbit coupling is left out, and the functional describes the f moments of Np badly, so what follows may be far from the truth. One of the orders lies 0.10 meV per spin below the calculated order.", "The chief couplings in meV, each with the first atom's number of such neighbours: Np–Np −0.02 (6 at 7.01 Å), 0.00 (6 at 7.72 Å).", "All of one atom's couplings add up to: Np −0.15 meV.", "Cooled in UppASD, the model ends in a spiral with a period of about 9.8 Å, 0.11 meV per spin below this order. In that state the Np–Np pairs at 7.01 Å that are parallel in this order have a mean cosine of −0.49, and the Np–Np pairs at 7.72 Å that are parallel in this order have a mean cosine of −0.08.", "In a classical Monte Carlo (UppASD) the cooled state orders at 0.08 K, against 0.23 K in mean field. That state isn't the collinear order that was calculated. The Curie–Weiss temperature is −0.58 K for these classical spins.", "The remaining notes are on the crystal's structure and ground state.", "The magnetic order is undecided, since the lowest states are too close to rank with confidence. The spins lie 7.0 Å or more apart and hardly couple, so they would be paramagnetic at all but the lowest temperatures.", "The gap depends on the order: in r²SCAN+U and on the same k-points, another state, with opposed spins and no net moment, has a gap that is 0.12 eV wider."]}, "run_times": {"this_property": ["r²SCAN+U single point, 2 runs (18 atoms, 32 k-points, spin-polarised): 87 s to 1.7 min each on 4 vCPUs (Intel Xeon).", "r²SCAN+U single point, 7 runs (36 atoms, spin-polarised): from 26 s to 68 s (both of those: 12 k-points) on 16 vCPUs, summing to 5.3 min.", "UppASD, classical Heisenberg Monte Carlo temperature scan with the model's ground state (2 spins and 12 couplings per cell, supercells of some thousands of spins): 26 s on 16 vCPUs (AMD EPYC).", "Together these used 1.7 vCPU-hours."]}}